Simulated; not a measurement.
{"film": "amorphous In–Ga–Zn oxide (In:Ga:Zn = 1:4:1)", "defect": "one added F", "series": "Added F atoms in amorphous In–Ga–Zn oxide (In:Ga:Zn = 1:4:1), from site to site", "method": "Plane-wave PAW DFT in our DFT code, at the one k-point (¼, ¼, ¼) and at the film's own fixed lattice. r²SCAN found the structures, with the middle of a smooth cutoff at 330 eV in the searches and then at 540 eV. HSE06, DD-PBE0 and HISS are single points at those structures, at 510 eV. DD-PBE0 has 1/ε∞ = 0.294 of exact exchange, by the film's calculated ε∞, and HISS is a double range-separated hybrid. An even number of electrons was relaxed without spin, and then tested for a lower magnetic state in r²SCAN, but not in the hybrids. \"HSE06, relaxed\" is no single point, but has each structure converged again in HSE06. At each charge DFT relaxed starting structures about the site. Where a first round of those gave a form of the wanted sort, with an even number of electrons, a learned potential proposed more. The lowest form of that sort was taken, which needn't be the lowest in the cell. Where hops were searched, it then settled, step by step, into any lower minimum that it reaches with its charge kept, either over less than 0.2 eV or, if that minimum is no hop away, by a way no higher than its lowest hop. The film wasn't annealed about it. Only the ion F⁻ was searched, between the film's atoms or in the place of an O that it pushes out. The first starts lay within about 3.5 Å of the chosen O, and were followed wherever they relaxed to. A formation energy has the Fermi level at the same method's conduction edge, counts F from ½F₂ at rest, and has Kumagai and Oba's correction for a charge's images. The edges are from a 2×2×2 mesh through Γ. Electrons that spread over more than a quarter of the atoms are the band's, and give no value. Atoms' charges and spins, lengths and harmonic wavenumbers are r²SCAN's, the last with all but the defect's own atoms held. A free energy adds the ideal gases, those atoms' modes and an O₂'s spin states, less the chosen O's three modes for each O of the film that those atoms include or replace, and no other change in the film's vibrations or edges. To see whether the glass itself had relaxed, each of r²SCAN's forms was undone and relaxed, which can miss a gain. A form one hop away wasn't, and may include one. It's the end of a hop that was recorded, and others may end lower. In, Ga and Zn count as bonded to O, F or N within 2.65, 2.35 and 2.5 Å, and to Cl within 0.35 more. Two anions are bonded within 2.1 Å, or 2.3 with Cl. A metal's count of O leaves out an added O₂. Its bond to O is broken or made if it passes that length by 0.15 Å on both sides. Coordinates are in Å from the middle of the defect's anions, or from the O that has most of a lone hole, as are a form's distances to the chosen site and to other forms. The film's change leaves out any atom that is added or taken out, with its bonds.", "film's_making": "The film is modelled by 8 cubic, periodic and stoichiometric cells of 174 atoms, with no surface and no hydrogen of their own. A learned potential cooled each from a melt, at 10 K/ps from 1,900 to 700 K, at no pressure. r²SCAN relaxed the cells to zero pressure, though a cube keeps a shear stress of about 1 GPa, and aged them: it put a vacancy (neutral, and +2) or a proton at each O, or a hydride beside each metal atom, relaxed, undid that and relaxed again, and kept any form that was over 0.04 eV lower with no O–O or metal–metal bond. A wider search can still find lower ones. A sputtered or ALD film isn't made so, and its structure may differ.", "known_errors": "At 30 sites of ten such defects in three compositions, r²SCAN's search was repeated with up to twice the starts and other random shakes. Of their 55 forms, 51 kept their energy within 0.05 eV. The other four differed by 0.3 to 0.5 eV (20 to 35% of r²SCAN's mean gap), two each way, so a search can miss a lower form. In cells four times as large, relaxed again in r²SCAN at the lower cutoff and with no new search, 55 formation energies moved by 0.13 eV, and 39 levels by 0.12 (root mean squares; both about 9% of that gap). Those of charged added O, of two holes and of two trapped electrons moved by up to 0.5. At the same structures, 16 r²SCAN levels differed in VASP by 0.04 eV, and 47 formation energies by 0.08 (root mean squares; 3 and 6% of that gap).", "lab_check": "No energy or level of this defect in an amorphous film was compared with a measurement, so those and their trends with composition are unchecked. In crystals, the enthalpies of making ZnF₂ and GaF₃ from their metals' oxides and F₂, with O₂ given off, were compared with measured ones, at 298 K and with r²SCAN's harmonic modes. HSE06's were 2.5% off (0.05 eV for each F; a root mean square), within our bar of 0.2 eV, r²SCAN's and DD-PBE0's 3%, and HISS's 6%. HSE06's gap of amorphous InGaZnO₄ is 21% under measured ones, and DD-PBE0's and HISS's are 8 to 9% over.", "cell": {"atoms": "In12 Ga48 Zn12 O102", "side_Å": 12.91, "film's_density_g/cm³": 5.53}, "site": "cell 1, site 158, an O that was chosen at random, apart from its cell's others", "cell's_gap_eV": {"r²SCAN": 2.08, "HSE06": 3.2, "DD-PBE0": 4.34, "HISS": 4.18, "HSE06, relaxed": 3.25}, "calculated_static_permittivity_in_the_correction": 11.9, "charges": [{"charge": "−1", "starting_structures": "45", "it_is": "a fluoride ion", "its_anions": [{"atom": "F", "its_metals_(and_how_many_O_each_has)": "Zn at 2.06 Å (4 O), Zn at 2.14 Å (4 O), In at 2.20 Å (5 O)", "Bader_charge_e": -0.79}], "from_the_chosen_site_Å": 5.86, "film's_change": {"furthest_move": "Zn by 0.83 Å", "move_over_0.5_Å": "1 Zn, 1 O and 1 In", "bonds_broken": "3 In–O and 2 Zn–O", "bonds_made": "1 Zn–O"}, "atoms_within_3.5_Å_xyz": "F 0.00 0.00 0.00; Zn -0.73 -0.28 -1.91; Zn -1.47 -1.14 1.04; In 1.47 0.31 1.61; O 0.25 -1.99 -1.74; O 0.02 -1.02 2.46; O -2.56 0.57 0.97; O -0.09 1.78 2.17; O 2.64 1.20 0.11; O -2.15 -2.02 -0.60; O -0.04 1.39 -2.68; O -2.71 0.38 -2.00; Ga -1.94 1.75 2.25", "its_own_atoms'_wavenumbers_cm⁻¹": [382, 263, 188], "formation_energy_eV": {"r²SCAN": -3.27, "HSE06": -3.28, "DD-PBE0": -3.8, "HISS": -3.88, "HSE06, relaxed": -3.31}, "of_which_the_images'_correction_in_r²SCAN_eV": 0.09, "to_add_for_a_free_energy_eV": {"against": "1 bar of F₂", "100 °C": 0.32}}], "note_on_the_runs": "A run of rough relaxations has up to four, with the time of all and the steps of the longest.", "run_times": ["rough r²SCAN relaxations of a search, in our DFT code, 13 runs (174 to 175 atoms): 156 to 2,105 s each on 4 vCPUs (AMD EPYC, Intel Xeon).", "relaxations with a learned potential, and not DFT (175 atoms): 6 s on one shared H100.", "r²SCAN relaxation and single point, in our DFT code (175 atoms): 201 s on 8 vCPUs (AMD EPYC).", "single points in HSE06, DD-PBE0, HISS, with the search for lower states, in our DFT code (175 atoms): 45 s on one H100.", "HSE06 relaxation and single point, in our DFT code (175 atoms): 27 s on one H100.", "r²SCAN force constants by finite differences, in our DFT code, 2 runs (174 to 175 atoms): 193 to 675 s each on 8 vCPUs (AMD EPYC, Intel Xeon).", "the molecule F₂ in each method, with its modes, in our DFT code (2 atoms): 341 s on 8 vCPUs (Intel Xeon).", "rough r²SCAN relaxations of a search, in our DFT code (174 atoms): 8 s on one H200.", "r²SCAN relaxation and single point, in our DFT code (174 atoms): 13 s on one H100.", "single points in HSE06, DD-PBE0, HISS, with the search for lower states, in our DFT code (174 atoms): 50 s on one H200.", "HSE06 relaxation and single point, in our DFT code (174 atoms): 20 s on one H200.", "single points in r²SCAN, HSE06, DD-PBE0, HISS, with the search for lower states, in our DFT code (174 atoms): 117 s on one H200.", "single points in HSE06, with the search for lower states, in our DFT code (174 atoms): 35 s on one H200."]}